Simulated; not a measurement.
{"formula": "Rb3Cu2ZnF9", "space_group": "C2", "property": "orbital make-up of the electronic states", "method": {"name": "r²SCAN+U (U = 3 eV on Cu), with Löwdin's projections of the states", "program": "our DFT code", "known_error": "In our tests on eleven compounds of Cr to Ni, VASP's U, which acts on other orbitals than our DFT code's, gave the d states 1 to 9 points more of the valence edge, in one made the lowest empty state another band's, and moved the d states' centre up by up to 0.4 eV and the anion's p down by up to 0.6 in the five where those were compared, while another choice of orbitals often changes a share by 10 to 60% of itself."}, "notes": ["Our DFT code projects the states on free atoms' orbitals, made orthogonal by Löwdin's method, and our own script averages over energy, so counts and shares are approximate.", "A shell's centre is the mean energy of the middle 80% of its filled states, over all its element's atoms, and its marks are the means around their 10% and 90% points. Its count includes its share of the bonds, so a formally empty shell has one too.", "What a shell has below the lowest energy that is counted, as in the 2s bands of N, O and F, is left out, so its count can be short.", "In our tests against measurement (in arXiv:1505.05245 and arXiv:2007.11150), r²SCAN put the d states of Zn and Cd 1.6 to 3.2 eV too high.", "Energies are from the valence-band top, and states are counted down to −12 eV, or −17 for Rb 4p and Zn 3d. A shell may have gaps between its marks, so its centre is a mean and needn't be a level. Weight in a distant band can pull a mark far out, and the centre too.", "The U lowers the filled states of the shell that it acts on and raises the empty ones, so these figures depend on its size.", "The shares of the highest filled and the lowest empty state are means over any states that are degenerate with them. Those within 0.3 eV can differ, since a flatter band nearby can outweigh that state.", "The rest of the states lies in shells that aren't named, such as most elements' outer s, or in no orbital, as between the atoms. Most metals' empty p shells aren't projected on, so their neighbours' counts and shares take in part of that weight.", "These states are calculated without spin–orbit coupling, which would split Rb 4p.", "The remaining notes are on the crystal's structure and ground state.", "In our tests on five chlorides and bromides, the gap in r²SCAN with a U was up to 1.5 eV too narrow. We have tested no fluoride, whose gap may be several eV too narrow.", "r²SCAN+U can choose the wrong magnetic order, or give one to a crystal that really has none.", "With a U, an order of the d orbitals can distort a crystal far more than it really does."], "caution": "The crystal's structure or ground state is in some doubt; see the notes after the results.", "structure": {"cell": {"a": 9.958, "b": 5.882, "c": 7.144, "beta": 91.8}, "sites": [["Rb", "2a", 0, 0, 0], ["Rb", "4c", 0.168, 0.5124, 0.6687], ["Cu", "4c", 0.1633, 0.5038, 0.1705], ["Zn", "2b", 0, 0.0145, 0.5], ["F", "2a", 0, 0.4903, 0], ["F", "4c", 0.078, 0.7797, 0.3377], ["F", "4c", 0.0844, 0.274, 0.3301], ["F", "4c", 0.172, 0.0154, 0.6661], ["F", "4c", 0.2409, 0.7212, 0.0116]], "relaxed_in": "r²SCAN+U (U = 3 eV on Cu)", "starting_structure": "a calculated one from the Alexandria database"}, "values": {"filled_shells": {"Rb 4p": {"electrons_per_atom": 6.0, "centre_eV": -7.69, "lower_mark_eV": -7.9, "upper_mark_eV": -6.9}, "Cu 3d": {"electrons_per_atom": 9.1, "centre_eV": -2.94, "lower_mark_eV": -5.0, "upper_mark_eV": -1.0}, "Zn 3d": {"electrons_per_atom": 10.0, "centre_eV": -3.54, "lower_mark_eV": -4.9, "upper_mark_eV": -1.5}, "F 2p": {"electrons_per_atom": 5.8, "centre_eV": -2.54, "lower_mark_eV": -4.8, "upper_mark_eV": -1.3}}, "shares_within_0.3_eV_of_the_valence_band_top_percent": {"F 2p": 48, "Cu 3d": 41, "Zn 3d": 9, "the rest": 2}, "shares_within_0.3_eV_of_the_conduction_band_bottom_percent": {"Cu 3d": 78, "F 2p": 18, "the rest": 4}, "shares_of_the_highest_filled_state_percent": {"F 2p": 46, "Cu 3d": 44, "Zn 3d": 7, "the rest": 3}, "shares_of_the_lowest_empty_state_percent": {"Cu 3d": 79, "F 2p": 16, "the rest": 5}}, "ground_state": {"method": "r²SCAN+U", "program": "our DFT code", "energy_above_hull_meV_per_atom": 14, "magnetic_order": "antiferromagnetic"}, "notes_on_the_results": {"notes": ["The highest energy at which Rb 4p holds most of the states is −7.37 eV, and the next band begins 1.15 eV above that.", "The remaining notes are on the crystal's structure and ground state.", "The crystal's relaxation began in space group P-3m1 with 15 atoms in the primitive cell, and didn't keep that symmetry.", "The electrons with a U may settle in several states, and this is the lowest that a search found in this cell."]}, "run_times": {"this_property": ["Our DFT code, r²SCAN+U single point with density of states (30 atoms, 60 k-points, 480-point k-mesh for the density of states, spin-polarised): 7.2 min on 16 vCPUs (AMD EPYC)."]}}